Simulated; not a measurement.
{"kind": "a ferroelectric domain wall in a random alloy", "material": "Ga₀.₈₃₃Y₀.₁₆₇N", "phase": "wurtzite (P6₃mc), whose non-polar parent has flat hexagonal layers. That phase is assumed, and needn't be the stable one, nor switch in practice", "condition": "on its own relaxed lattice", "wall": "180° wall on (10-10), the zigzag inversion boundary IDB*", "method": "Plane-wave PAW DFT at 0 K, with no applied field and no zero-point energy, in the DFT code, whose builds are named with the runs below. The main method is r²SCAN+rVV10, on whose forces the structures were relaxed. The periodic cell has 216 sites and two walls, and is 26 Å long. It holds one random arrangement (number 1), with the guests spread evenly over the planes, and its lattice is the single domain's, relaxed in the host's shape. The wall's energy is the mean of four walls, from two cells in which the domains have changed places, so that the alloy's local preference for either domain cancels. One wall was then put at four places, 2.8 Å apart, which climbing elastic bands join, with the wall held flat, so that all the rows of atoms in one plane reverse together. A wall that moves row by row meets lower barriers. The learned potential PET-MAD proposed starts and steps. It relaxed 6 shaken copies of each single domain, 11 of each place of the wall and several starting paths for each band, and DFT tried the lowest. A copy of a single domain in which a row had reversed wasn't counted, though in a rich alloy one can be lower. The values in r²SCAN, PBEsol, LDA and HSE06 are single points on the main method's structures, stretched as each one's lattice of the pure host is, which tend to agree better than separate relaxations would. In a rich alloy the pure host's stretch leaves the other methods under stress. The DFT code's energies are on a shifted 2×2×1 k-mesh, at a cutoff of 540 eV (510 in HSE06). Its search for lower electronic states was on for each of those points, which were closed shells, without spin.", "numerical_checks": "One arrangement in a small cell is only a sample. Along one series of AlScN the wall's energy strayed from a smooth trend by up to about 20%. Barriers hold only for the cell that is named, since in AlN eight lone defects' effects on one changed by 100% of their mean size, on average, in a cell of twice the area.", "series": ["The 180° wall on (10-10), the zigzag inversion boundary IDB*, in GaN alloyed with Y, in arrangement 1, changing the share of its Ga that is replaced", "The 180° wall on (10-10), the zigzag inversion boundary IDB*, in GaN with about 17% of its Ga replaced, in arrangement 1, changing the guests"], "lab_check": "No measured barrier or binding energy was found, nor any directly measured wall energy, so those are unchecked. The main method met five of six marks on walls' structure and gap, which were set beforehand. At GaN's (10-10) wall one domain's Ga layers lie 7.5 pm along c from the other's N layers, against a measured 8 ± 1 (7% less), and the wall expands by 4.7 pm, against 0 ± 4, which is the miss (1.7% of the planes' spacing; Labat et al., doi:10.1021/acsnano.5b03857). That plane is lower than (11-20), as is seen. The gap there is unchanged within 0.4%, where luminescence suggests a fall of 0.55% (arXiv:1607.04036). That met its mark only barely, so small changes of a gap shouldn't be trusted. In GaN with 31% Sc, the steps between facing columns are 2% larger for the metals, and 15% smaller for N, than those imaged in a film that its authors modelled at that share (arXiv:2312.08645).", "wall_energy_mJ_per_m2": {"r²SCAN+rVV10": 245, "r²SCAN": 230, "PBEsol": 225, "LDA": 245, "HSE06": 219}, "mean_barrier_of_the_three_steps_in_both_directions_mJ_per_m2": {"r²SCAN+rVV10": 467, "r²SCAN": 463, "PBEsol": 436, "LDA": 465, "HSE06": 464}, "agreement": "The methods agree on the sign of the wall's energy, and span 11% of the largest value. The methods agree on the sign of the mean barrier to one step of the wall, and span 7% of the largest value.", "frame": "The wall lies in the xy plane, with the domain A above it and B below, and a step moves it upwards, so that B grows. From the non-polar parent, A's cations are shifted against its anions towards +x, and B's towards −x, and at a 90° wall both towards +z as well. A row is a line of atoms along x.", "steps": [{"band": 1, "cations_in_the_rows_that_reverse": {"Ga": 10, "Y": 2}, "barrier_upwards_and_downwards_eV": {"r²SCAN+rVV10": [2.71, 2.721], "r²SCAN": [2.689, 2.716], "PBEsol": [2.537, 2.562], "LDA": [2.653, 2.659], "HSE06": [2.677, 2.717]}}, {"band": 2, "cations_in_the_rows_that_reverse": {"Ga": 10, "Y": 2}, "barrier_upwards_and_downwards_eV": {"r²SCAN+rVV10": [3.081, 3.331], "r²SCAN": [3.075, 3.307], "PBEsol": [2.907, 3.113], "LDA": [3.038, 3.272], "HSE06": [3.09, 3.315]}}, {"band": 3, "cations_in_the_rows_that_reverse": {"Ga": 10, "Y": 2}, "barrier_upwards_and_downwards_eV": {"r²SCAN+rVV10": [3.182, 3.078], "r²SCAN": [3.161, 3.059], "PBEsol": [2.971, 2.875], "LDA": [3.122, 3.026], "HSE06": [3.175, 3.069]}}], "in_r²SCAN+rVV10": {"lattice_Å": {"a": 3.285, "c": 5.251}, "shift_between_the_domains_as_a_share_of_the_pure_host's": 0.973, "wall's_area_in_the_cell_Å2": 103.5, "pure_host's_wall_energy_mJ_per_m2": 343, "bonds_and_charges": {"about": "An ion's neighbours are the counter-ions within 1.27 times the mean of its three shortest bonds.", "in_a_single_domain": {"Ga": {"ions_by_number_of_neighbours": {"4": 90}, "shortest_mean_longest_bond_Å": [1.879, 1.963, 2.079], "least_and_most_Bader_charge": [1.59, 1.67]}, "N": {"least_and_most_Bader_charge": [-1.82, -1.64]}, "Y": {"ions_by_number_of_neighbours": {"4": 17, "5": 1}, "shortest_mean_longest_bond_Å": [2.142, 2.218, 2.747], "least_and_most_Bader_charge": [1.97, 2.04]}}, "within_2.9_Å_of_the_walls": {"Ga": {"ions_by_number_of_neighbours": {"4": 40}, "shortest_mean_longest_bond_Å": [1.883, 1.957, 2.098], "least_and_most_Bader_charge": [1.61, 1.68]}, "N": {"least_and_most_Bader_charge": [-1.79, -1.63]}, "Y": {"ions_by_number_of_neighbours": {"4": 6, "5": 2}, "shortest_mean_longest_bond_Å": [2.152, 2.244, 2.682], "least_and_most_Bader_charge": [1.96, 2.04]}}}}, "gap_on_the_k-mesh,_which_misses_Γ,_in_a_single_domain_and_with_the_walls_eV": {"r²SCAN+rVV10": [3.0, 2.97], "HSE06": [3.83, 3.78]}, "structure_in_r²SCAN+rVV10": {"about": "The atoms within 2.9 Å of the plane where the domains were joined, in Å.", "cell": [[10.502, 0.0, 0.0], [0.0, 9.855, 0.0], [0.086, 1.63, 25.676]], "atoms": ["Ga -0.399 6.432 -1.943", "N 2.923 6.544 -1.743", "Ga -0.381 0.062 -1.946", "N 2.627 -0.063 -1.865", "Ga -0.383 3.320 -1.893", "N 2.898 3.322 -1.905", "Ga 4.889 6.518 -1.782", "N 8.175 6.293 -2.014", "Y 4.877 0.017 -1.809", "N 8.163 0.180 -1.963", "Ga 4.862 3.323 -1.895", "N 8.179 3.301 -1.942", "Ga 2.121 8.135 -1.009", "N 0.023 8.172 -0.993", "Ga 2.163 1.695 -1.094", "N 0.189 1.669 -1.028", "Ga 2.321 4.905 -0.924", "N 0.320 4.904 -0.961", "Y 7.863 8.169 -0.890", "N 5.593 8.036 -0.840", "Ga 7.565 1.741 -1.018", "N 5.595 1.860 -0.883", "Ga 7.426 4.812 -1.065", "N 5.441 4.893 -0.970", "Ga 0.312 8.163 1.017", "N 2.263 8.047 0.875", "Ga 0.315 1.696 0.949", "N 2.273 1.820 0.808", "Ga 0.432 4.906 1.027", "N 2.413 4.903 1.046", "Ga 5.677 8.190 1.098", "N 7.633 8.315 1.311", "Ga 5.702 1.688 1.039", "N 7.700 1.623 0.936", "Ga 5.537 4.836 0.986", "N 7.482 4.652 0.835", "Y 2.860 9.877 1.911", "N -0.175 9.869 1.938", "Ga 2.996 3.244 1.847", "N -0.303 3.300 1.885", "Ga 3.018 6.569 1.843", "N -0.117 6.529 1.940", "Ga 8.296 9.968 1.947", "N 5.076 9.886 1.868", "Ga 8.246 3.218 1.833", "N 4.957 3.243 1.958", "Y 8.190 6.347 1.985", "N 5.019 6.521 1.945"]}, "run_times": ["r²SCAN+rVV10 relaxation of the unit cell, with starts or steps proposed by the learned potential PET-MAD, and its Berry phases (4 atoms): 25 s on 8 vCPUs (AMD EPYC).", "r²SCAN+rVV10 relaxations and elastic bands of a clean wall in the DFT code, with starts or steps proposed by the learned potential PET-MAD (36 atoms): 317 s on 8 vCPUs (AMD EPYC).", "r²SCAN+rVV10 single points, with a search for lower electronic states (36 atoms): 57 s on 8 vCPUs (AMD EPYC).", "r²SCAN+rVV10 relaxations of the alloy's two single domains, in the DFT code, with starts or steps proposed by the learned potential PET-MAD (216 atoms): 278 s on 16 vCPUs (AMD EPYC).", "r²SCAN+rVV10 relaxations of the alloy with the wall at one place, in the DFT code, with starts or steps proposed by the learned potential PET-MAD, 5 runs (216 atoms): 169 to 254 s each on 16 vCPUs (AMD EPYC).", "r²SCAN+rVV10 elastic bands of one step of the wall, in the DFT code, with starts or steps proposed by the learned potential PET-MAD, 3 runs (216 atoms): 1,253 to 5,046 s each on 16 vCPUs (AMD EPYC, AMD EPYC 9755).", "r²SCAN+rVV10 single points, with a search for lower electronic states (216 atoms): 2,149 s on 16 vCPUs (AMD EPYC).", "r²SCAN relaxation of the unit cell, with starts or steps proposed by the learned potential PET-MAD, and its Berry phases (4 atoms): 25 s on 8 vCPUs (AMD EPYC).", "r²SCAN single points, with a search for lower electronic states (216 atoms): 2,040 s on 16 vCPUs (AMD EPYC).", "PBEsol relaxation of the unit cell, with starts or steps proposed by the learned potential PET-MAD, and its Berry phases (4 atoms): 22 s on 8 vCPUs (AMD EPYC).", "PBEsol single points, with a search for lower electronic states (216 atoms): 1,614 s on 16 vCPUs (Intel Xeon).", "LDA relaxation of the unit cell, with starts or steps proposed by the learned potential PET-MAD, and its Berry phases (4 atoms): 28 s on 8 vCPUs (AMD EPYC).", "LDA single points, with a search for lower electronic states (216 atoms): 391 s on 16 vCPUs (AMD EPYC).", "HSE06 relaxation of the unit cell, with starts or steps proposed by the learned potential PET-MAD (4 atoms): 28 s on 8 vCPUs (AMD EPYC).", "HSE06 single points, with a search for lower electronic states (216 atoms): 253 s on one H100."]}